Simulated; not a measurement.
{"material": "amorphous SiO₂/largely crystalline HfO₂ with an oxide layer of 75% In and 25% Ti", "family": "dipole layers between amorphous silica and largely crystalline hafnia", "design": {"dopant": "In", "codopant": "Ti", "share": 25}, "added_cations_1e14_per_cm2": {"In": 5.44, "Ti": 1.81}, "method": "Learned potentials made this structure. NEP89 quenched the two films, and PET-MAD relaxed them, and then, with every mass set to 25 u, melted the middle of the stack at 5000 K, held it at 3200 K for 4.5 ps, cooled it to 1400 K in 9 ps and then to 100 K, and relaxed it. r²SCAN at 500 eV (PAW, Γ point, dipole correction) then relaxed it for up to 12 steps, towards 0.12 eV/Å. Atoms tagged 0 stayed where the potentials put them, and those tagged 2 moved as one body. The undoped stacks' and crystalline oxides' values were calculated beforehand in the DFT code, with the same PAW files. A threshold shift is the vacuum step of a blank, which is the same stack with a layer of HfO₂, less this stack's.", "check_against_measurements": "This method missed its check: for six elements, differences between mean shifts were 0.32 V off, where 0.25 was allowed and predicting no change gives 0.44. That supports a large change's direction, and not its size. The other quantities are unchecked. No measured shift was compared for In. Measured with Ti alone, in other stacks: about +0.25 V for 1 nm of its oxide (Maeng et al., Applied Physics Letters 96, 082905, 2010).", "limits": "There is no silicon channel, gate metal or fixed charge, and the layer was put at the interface by hand. The potentials have no explicit long-range electrostatics. PET-MAD's energies favour large dipoles more than r²SCAN's do, so it probably exaggerates differences between layers. The slab's free faces can set its gap. The melt's height is fixed by an assumed volume for each oxide, which the added thickness mostly repeats.", "note": "This is one small glass. Its step scatters from glass to glass by 0.6 to 1.2 V, depending on the layer, so only the mean of many is a prediction. A state's shares are as the DFT code divides it among the atoms, and another division would give other shares.", "zero_of_the_shifts": "The blank only adds HfO₂ to HfO₂, which should shift nothing, yet its vacuum step lies 0.26 ± 0.05 V from that of the stack with no layer, for an unknown cause. So the zero of these shifts is unsure by about that much, and those from the blank were mostly more negative than the measured ones. This layer's mean shift is negative from the blank and positive from the stack with no layer, so the calculation doesn't show which way it moves a threshold.", "threshold_shift_of_all_cells_V": {"mean": -0.043, "standard_error": 0.065, "cells": 127, "mean_from_the_stack_with_no_layer": 0.22}, "r2SCAN": {"vacuum_step_hafnia_less_silica_eV": -1.741, "slab_gap_eV": 2.79, "highest_filled_state_shares": {"Si": 0.0, "O": 0.95, "Hf": 0.01, "Ti": 0.0, "In": 0.04}, "lowest_empty_state_shares": {"Si": 0.01, "O": 0.22, "Hf": 0.02, "Ti": 0.69, "In": 0.05}, "threshold_shift_V": 0.125, "largest_force_left_eV_per_angstrom": 0.347, "dopants": {"In": {"effective_coordination_number": 4.31, "oxygen_bond_angstrom": 2.096, "share_of_its_oxygens_on_Si": 0.57, "share_of_its_oxygens_on_Hf": 0.33}, "Ti": {"effective_coordination_number": 4.24, "oxygen_bond_angstrom": 1.834, "share_of_its_oxygens_on_Si": 0.56, "share_of_its_oxygens_on_Hf": 0.33}}, "Si_O_Si_bridges": 40, "oxygens_on_one_Si": 16, "O_O_bonds": 0}, "structure_from_the_learned_potentials": {"cell_angstrom": [10.5, 10.5, 29.0], "elements": "Si O Si O O O O O O Si O O O O Si Si O Si O Si O O O O Si O Si Si O O Si O O Si Si Si O O O Si O Si O O O Si Si Si Si O O O O O O O O O O O Si Si O O Si O O Si O O O O Hf O O O O O O O O O O O Hf Hf Hf O Hf O O O O O Hf Hf O O Hf O Hf O O O Hf O O O O Hf Hf O O Hf O O O O Hf Hf O O Hf Hf O O Hf O O Hf O O O Hf Hf O O O Hf O Hf O Hf O Ti O O O In O In O O O O Ti O O In In In In O O O", "tags": "111010101100101011100001100001100000100110101101111001101110001000011100111121222112111212221112212122221211222122212111211211122111122112212222111111111111111111111", "positions_angstrom": [[7.048, 1.866, 15.929], [10.404, 0.864, 10.262], [2.464, 8.726, 11.824], [9.895, 1.526, 6.314], [6.453, 3.264, 12.945], [2.95, 8.216, 5.592], [9.433, 9.84, 12.176], [3.954, 6.67, 9.017], [0.686, 5.002, 11.917], [0.019, 9.914, 10.995], [7.539, 0.433, 5.546], [5.524, 9.154, 5.517], [1.583, 7.352, 11.856], [8.316, 4.594, 7.958], [6.76, 9.145, 11.108], [4.426, 3.384, 8.84], [6.212, 6.038, 18.018], [7.213, 4.543, 9.147], [1.995, 2.375, 10.664], [0.412, 2.685, 6.857], [1.203, 8.597, 7.503], [1.874, 0.763, 8.481], [1.94, 2.366, 6.441], [7.218, 5.998, 9.86], [8.074, 6.429, 11.174], [10.326, 4.081, 6.292], [7.068, 9.426, 5.987], [8.041, 10.284, 8.587], [0.317, 2.795, 8.486], [5.688, 8.524, 10.053], [3.365, 2.656, 11.528], [9.375, 7.399, 7.537], [2.1, 6.208, 7.086], [9.219, 7.242, 5.92], [4.06, 9.236, 6.246], [2.875, 1.327, 7.291], [4.324, 6.709, 16.654], [3.12, 4.274, 8.511], [8.546, 5.795, 5.595], [7.786, 3.627, 11.969], [4.79, 1.149, 17.672], [1.636, 7.568, 6.313], [7.531, 7.842, 11.695], [5.764, 4.244, 8.486], [7.503, 3.48, 10.361], [1.062, 2.287, 15.273], [8.265, 1.59, 6.422], [4.303, 8.242, 9.296], [0.683, 6.311, 10.978], [4.511, 2.947, 10.397], [7.682, 10.089, 10.125], [0.289, 7.352, 5.387], [3.415, 0.221, 6.248], [9.613, 6.554, 10.727], [3.242, 8.784, 10.402], [9.588, 9.929, 8.251], [7.972, 5.225, 12.276], [0.568, 3.037, 16.602], [9.672, 0.264, 17.908], [7.849, 1.303, 8.001], [10.303, 8.498, 8.301], [2.657, 5.803, 8.561], [1.406, 6.036, 9.557], [7.112, 9.356, 7.619], [8.732, 4.411, 6.414], [4.313, 8.902, 7.798], [8.168, 8.371, 5.386], [1.035, 1.738, 9.514], [1.449, 9.991, 11.778], [0.137, 8.641, 9.93], [4.19, 2.051, 7.937], [7.878, 3.098, 5.921], [4.037, 9.674, 18.095], [3.009, 3.177, 18.122], [7.221, 1.098, 17.359], [2.497, 8.309, 17.932], [0.751, 4.05, 23.613], [3.259, 4.007, 12.452], [4.253, 4.051, 23.613], [0.752, 9.3, 23.614], [9.504, 1.641, 21.604], [4.252, 0.687, 19.93], [0.436, 0.871, 14.742], [7.752, 9.298, 23.613], [7.94, 9.49, 17.791], [4.326, 5.055, 17.875], [6.005, 7.398, 19.556], [4.254, 9.299, 23.614], [2.437, 7.061, 19.539], [6.003, 9.616, 21.794], [6.001, 1.643, 21.604], [9.504, 9.616, 21.793], [7.365, 8.889, 16.079], [5.964, 9.148, 18.332], [0.807, 4.353, 18.122], [2.502, 8.149, 23.184], [4.249, 6.859, 23.551], [0.776, 5.635, 19.921], [9.504, 2.899, 23.186], [2.268, 5.729, 17.819], [4.253, 5.484, 22.083], [7.755, 4.05, 23.614], [7.755, 6.858, 23.554], [4.254, 1.609, 23.561], [9.516, 6.95, 19.418], [2.502, 4.368, 21.795], [4.068, 9.361, 15.991], [2.276, 0.369, 17.959], [9.504, 4.363, 21.791], [6.003, 2.899, 23.187], [9.504, 8.148, 23.185], [7.734, 0.428, 19.903], [0.753, 6.857, 23.558], [4.254, 0.237, 22.088], [2.497, 6.895, 21.6], [4.168, 5.734, 19.84], [0.754, 1.608, 23.56], [5.71, 3.527, 18.631], [7.571, 4.511, 18.254], [0.694, 9.376, 17.903], [2.505, 1.646, 21.606], [7.763, 1.187, 14.659], [9.52, 1.486, 19.51], [2.503, 2.901, 23.188], [0.778, 0.41, 20.004], [8.095, 2.886, 19.258], [2.372, 1.656, 19.474], [6.004, 4.367, 21.796], [6.004, 6.892, 21.602], [6.148, 1.638, 19.236], [7.805, 5.656, 19.964], [3.815, 1.454, 12.515], [4.143, 8.3, 19.741], [7.754, 0.234, 22.086], [0.752, 5.486, 22.084], [0.69, 8.188, 19.637], [1.164, 8.93, 15.895], [7.753, 1.608, 23.556], [0.754, 0.236, 22.087], [7.325, 3.497, 16.203], [7.755, 5.483, 22.084], [9.506, 6.892, 21.602], [6.003, 8.149, 23.184], [2.504, 9.62, 21.797], [3.99, 2.313, 16.555], [0.627, 2.862, 19.418], [6.264, 10.031, 12.344], [4.466, 4.031, 16.067], [6.045, 4.512, 14.633], [6.09, 6.432, 14.265], [5.744, 1.261, 13.2], [7.872, 8.189, 19.539], [9.502, 5.281, 17.974], [3.218, 8.897, 13.254], [8.972, 2.675, 12.396], [1.791, 4.712, 13.29], [5.483, 1.823, 15.299], [9.574, 8.141, 17.707], [2.466, 7.278, 15.969], [2.394, 10.128, 14.673], [9.354, 0.954, 13.369], [5.677, 7.939, 15.53], [2.636, 1.695, 15.462], [2.021, 5.924, 14.56], [0.983, 3.282, 14.04]]}, "structure_after_r2SCAN": {"cell_angstrom": [10.5, 10.5, 29.0], "elements": "Si O Si O O O O O O Si O O O O Si Si O Si O Si O O O O Si O Si Si O O Si O O Si Si Si O O O Si O Si O O O Si Si Si Si O O O O O O O O O O O Si Si O O Si O O Si O O O O Hf O O O O O O O O O O O Hf Hf Hf O Hf O O O O O Hf Hf O O Hf O Hf O O O Hf O O O O Hf Hf O O Hf O O O O Hf Hf O O Hf Hf O O Hf O O Hf O O O Hf Hf O O O Hf O Hf O Hf O Ti O O O In O In O O O O Ti O O In In In In O O O", "tags": "111010101100101011100001100001100000100110101101111001101110001000011100111121222112111212221112212122221211222122212111211211122111122112212222111111111111111111111", "positions_angstrom": [[6.62, 1.6, 15.746], [10.514, 0.754, 10.343], [2.507, 8.49, 11.774], [9.895, 1.526, 6.314], [6.176, 3.058, 12.729], [2.95, 8.216, 5.592], [9.381, 9.553, 12.061], [3.954, 6.67, 9.017], [0.732, 4.698, 11.607], [0.055, 9.77, 11.013], [7.539, 0.433, 5.546], [5.524, 9.154, 5.517], [1.657, 7.101, 11.806], [8.316, 4.594, 7.958], [6.8, 8.999, 11.072], [4.426, 3.384, 8.84], [5.716, 5.591, 17.67], [7.218, 4.495, 9.132], [1.966, 2.419, 10.615], [0.412, 2.685, 6.857], [1.203, 8.597, 7.503], [1.874, 0.763, 8.481], [1.94, 2.366, 6.441], [7.253, 5.923, 9.878], [8.058, 6.274, 11.238], [10.326, 4.081, 6.292], [7.068, 9.426, 5.987], [8.041, 10.284, 8.587], [0.317, 2.795, 8.486], [5.667, 8.463, 10.052], [3.352, 2.5, 11.451], [9.375, 7.399, 7.537], [2.1, 6.208, 7.086], [9.219, 7.242, 5.92], [4.06, 9.236, 6.246], [2.875, 1.327, 7.291], [3.863, 6.334, 16.244], [3.12, 4.274, 8.511], [8.546, 5.795, 5.595], [7.596, 3.45, 11.918], [4.298, 0.715, 17.388], [1.636, 7.568, 6.313], [7.474, 7.681, 11.717], [5.764, 4.244, 8.486], [7.462, 3.378, 10.287], [0.668, 1.856, 14.932], [8.265, 1.59, 6.422], [4.298, 8.23, 9.273], [0.677, 6.152, 10.919], [4.493, 2.974, 10.4], [7.681, 10.0, 10.107], [0.289, 7.352, 5.387], [3.415, 0.221, 6.248], [9.616, 6.487, 10.899], [3.184, 8.767, 10.335], [9.588, 9.929, 8.251], [7.892, 5.024, 12.277], [0.143, 2.728, 16.158], [9.15, -0.183, 17.529], [7.849, 1.303, 8.001], [10.303, 8.498, 8.301], [2.657, 5.803, 8.561], [1.341, 6.029, 9.462], [7.112, 9.356, 7.619], [8.732, 4.411, 6.414], [4.313, 8.902, 7.798], [8.168, 8.371, 5.386], [1.014, 1.711, 9.504], [1.413, 9.709, 11.959], [0.174, 8.551, 9.909], [4.19, 2.051, 7.937], [7.878, 3.098, 5.921], [3.557, 9.236, 17.813], [2.488, 2.751, 17.8], [6.733, 0.683, 17.093], [1.993, 7.894, 17.63], [0.238, 3.547, 23.244], [3.29, 3.683, 12.638], [3.739, 3.548, 23.244], [0.239, 8.797, 23.245], [8.991, 1.138, 21.235], [3.71, 0.19, 19.587], [-0.016, 0.433, 14.586], [7.239, 8.796, 23.244], [7.413, 9.03, 17.362], [3.851, 4.659, 17.503], [5.547, 6.939, 19.207], [3.74, 8.796, 23.244], [1.944, 6.604, 19.199], [5.49, 9.114, 21.425], [5.488, 1.14, 21.235], [8.99, 9.113, 21.424], [6.778, 8.48, 15.66], [5.479, 8.698, 18.004], [0.328, 3.921, 17.77], [1.989, 7.646, 22.815], [3.736, 6.356, 23.182], [0.293, 5.153, 19.568], [8.99, 2.396, 22.817], [1.784, 5.317, 17.462], [3.74, 4.981, 21.714], [7.242, 3.547, 23.245], [7.242, 6.355, 23.185], [3.741, 1.106, 23.191], [9.007, 6.486, 19.039], [1.989, 3.865, 21.426], [3.591, 9.064, 15.766], [1.761, -0.054, 17.587], [8.99, 3.86, 21.422], [5.49, 2.396, 22.818], [8.99, 7.645, 22.816], [7.224, -0.047, 19.563], [0.24, 6.354, 23.189], [3.741, -0.266, 21.719], [1.984, 6.392, 21.231], [3.637, 5.239, 19.483], [0.24, 1.106, 23.19], [5.177, 3.072, 18.241], [7.071, 4.05, 17.892], [0.176, 8.943, 17.579], [1.991, 1.144, 21.236], [7.363, 0.908, 14.507], [8.976, 1.017, 19.143], [1.99, 2.398, 22.819], [0.248, -0.076, 19.622], [7.544, 2.441, 18.973], [1.843, 1.202, 19.1], [5.491, 3.864, 21.426], [5.49, 6.389, 21.233], [5.651, 1.207, 18.924], [7.283, 5.236, 19.621], [3.72, 1.126, 12.188], [3.666, 7.803, 19.417], [7.241, -0.269, 21.717], [0.239, 4.983, 21.715], [0.168, 7.711, 19.28], [0.704, 8.475, 15.538], [7.24, 1.105, 23.187], [0.241, -0.267, 21.718], [6.912, 3.176, 16.027], [7.242, 4.98, 21.715], [8.993, 6.389, 21.233], [5.49, 7.646, 22.814], [1.991, 9.117, 21.427], [3.538, 1.895, 16.278], [0.084, 2.374, 18.988], [6.394, 9.883, 12.336], [3.863, 3.656, 15.697], [5.012, 4.277, 14.008], [5.251, 6.187, 13.62], [5.541, 1.02, 13.064], [7.398, 7.745, 19.15], [9.011, 4.824, 17.648], [3.298, 8.592, 13.185], [8.673, 2.386, 12.369], [1.524, 4.228, 13.12], [5.074, 1.545, 15.093], [9.077, 7.693, 17.315], [1.934, 6.814, 15.714], [1.974, 9.709, 14.426], [8.902, 0.584, 13.216], [5.034, 7.696, 14.937], [2.234, 1.271, 15.14], [1.397, 5.362, 14.432], [0.706, 2.692, 13.572]]}, "run_times": ["melt and quench of 2 cells with the learned potential PET-MAD, 64 runs (165 atoms): 2,012 to 5,506 s each on 4 vCPUs (AMD EPYC, Intel Xeon).", "r²SCAN relaxation, 127 runs (165 atoms): 102 to 1,129 s each on 16 vCPUs (AMD EPYC, Intel Xeon).", "HSE06 single point, 4 runs (165 atoms): 474 to 1,427 s each on 16 vCPUs (AMD EPYC, Intel Xeon)."]}